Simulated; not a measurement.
{"formula": "Bi2OSe2", "space_group": "Cmc2_1", "property": "piezoelectric response", "method": {"name": "r²SCAN+rVV10, from the Berry phases and stresses of strained cells, the Born charges and the vibrations at Γ, at 0 K, with the response to a field in r²SCAN", "program": "dft", "known_error": "In our tests of r²SCAN on three crystals like wurtzite, d₃₃ was 2 to 20% from the measured one, and a soft crystal's coefficients, or those whose electrons' and atoms' parts largely cancel, can be much further off."}, "notes": ["The coefficients are the independent ones of one domain, in Voigt's notation, with x along a and y in the plane of a and b. e is for a held strain, and d for a free crystal. Both change sign in the inverted crystal.", "The remaining notes are on the crystal's structure and ground state.", "Without spin–orbit coupling, the gap in r²SCAN+rVV10 of a compound of Pb, Bi or Po can be far wider than the real one, as it is in PbTe and Bi₂Te₃.", "With spin–orbit coupling a gap in r²SCAN+rVV10 is usually too narrow, so it needn't be nearer the real one than the gap without."], "caution": "Some of these results are doubtful; see the notes after them.", "structure": {"cell": {"a": 3.993, "b": 15.716, "c": 7.801}, "sites": [["Bi", "4a", 0, 0.0568, 0], ["Bi", "4a", 0, 0.3316, 0.1551], ["O", "4a", 0, 0.1012, 0.7345], ["Se", "4a", 0, 0.2946, 0.5158], ["Se", "4a", 0, 0.4493, 0.8673]], "relaxed_in": "r²SCAN+rVV10", "starting_structure": "a calculated one from the Alexandria database"}, "values": {"largest_longitudinal_e_C_per_m2": 1.52, "largest_longitudinal_d_pC_per_N": 42.7, "largest_shear_d_pC_per_N": 53.8, "size_of_hydrostatic_d_pC_per_N": 18.6, "largest_longitudinal_g_mV_m_per_N": 134, "largest_thickness_coupling_k2_percent": 10.2, "largest_shear_thickness_coupling_k2_percent": 6.4, "largest_clamped_film_e31f_C_per_m2": 0.82, "largest_harvesting_figure_GPa": 2.3, "e_C_per_m2": {"e15": -1.11, "e24": -0.2, "e31": -0.74, "e32": -0.16, "e33": -1.3}, "d_pC_per_N": {"d15": -43.5, "d24": -9.2, "d31": -5.2, "d32": 29.3, "d33": -42.7}, "elastic_constants_GPa": {"C11": 98.8, "C12": 32.0, "C13": 27.4, "C22": 61.8, "C23": 42.3, "C33": 56.2, "C44": 22.0, "C55": 25.4, "C66": 31.4}}, "ground_state": {"method": "r²SCAN+rVV10", "program": "dft", "energy_above_hull_meV_per_atom": 70, "magnetic_order": "none"}, "notes_on_the_results": {"notes": ["The longitudinal e is largest in size along (x, y, z) = (0.64, 0.00, 0.77), at −1.52 C/m². Of that, −0.08 comes from the electrons with the atoms held, and −1.44 from the atoms' shifts, to which the vibration at 77 cm⁻¹ (61% Se and 36% Bi, by kinetic energy) gives −1.07.", "A plate's most nearly longitudinal thickness vibration has a coupling k² of up to 10.2%, with the plate's normal along c. Along it, the static permittivity with the cell held is 29.8, and the stiffness against stretching is 56 GPa. A shear thickness vibration's k² is up to 6.4%, with the normal along (x, y, z) = (0.00, 0.57, 0.82). Its motion is along (x, y, z) = (0.00, 0.77, −0.63), with an e of 0.46 C/m² in size and a stiffness at zero field of 9.4 GPa. The static permittivity along that normal is 37.6.", "In a film that its substrate holds in the plane, the transverse coefficient e₃₁,f, which is the charge on its faces for a stretch in the plane, is up to 0.82 C/m² in size, with the film's normal along c. With that normal, e₃₁,f is +0.82 C/m² for a stretch along (x, y, z) = (0.00, 1.00, 0.00), against −0.11 for one across that. Of the +0.82, +0.63 comes from the electrons with the atoms held, and +0.19 from the atoms' shifts, to which the vibration at 124 cm⁻¹ (68% Se and 28% Bi, by kinetic energy) gives +0.51. The harvesting figure e₃₁,f²/ε is up to 2.3 GPa, with the normal along c, where the film's relative permittivity is 33.2.", "In size, the largest longitudinal d is 42.7 pC/N, along c. The largest voltage coefficient g of a plate with electrodes on its faces, which is d over the free crystal's permittivity, both along its normal, is 134 mV m/N, along c. The largest shear coefficient of any cut is 53.8 pC/N in size, with the field along (x, y, z) = (0.00, 0.60, 0.80), and the shear in a plane that contains the field. The hydrostatic coefficient, which is the polarisation that an equal pressure on all sides gives, is 18.6 pC/N in size. For a field along the polar axis, in whichever sense gives the larger result, the least of the three principal strain coefficients is −29.3 pC/N.", "Spin–orbit coupling more than halves the gap in r²SCAN+rVV10, so these values, which leave it out, may be far off.", "The remaining notes are on the crystal's structure and ground state.", "Another structure of this formula, one from the Materials Project in space group P4/nmm, lies 37 meV per atom below the crystal."]}, "run_times": {"this_property": ["r²SCAN+rVV10 finite-difference Γ-point phonons with their ground state (10 atoms, 120 k-points): 2.1 min on 16 vCPUs (AMD EPYC).", "r²SCAN DFPT permittivity and Born charges with their ground state (10 atoms, 120 k-points, 300-point k-mesh for the density and further k-points of its own for the field's response): 99 s on 16 vCPUs (AMD EPYC).", "r²SCAN+rVV10 single point with Berry-phase polarisation, 7 runs (10 atoms, 405 k-points): 17 to 26 s each on 16 vCPUs (AMD EPYC), summing to 2.6 min.", "Together these used 1.7 vCPU-hours."]}}